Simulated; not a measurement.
{"formula": "Sr2PbV2O8", "space_group": "R3m", "property": "Bader charges", "method": {"name": "r²SCAN, with Bader's analysis of the density", "program": "our DFT code", "known_error": "In our tests on over 100 crystals, our DFT code's and VASP's mean charges of an element differed by 0.01 e in the median, and by about 0.3 e at most, in perchlorates, where our DFT code's match a calculation with all the electrons."}, "notes": ["A Bader charge is not an oxidation state: in a salt it's usually smaller, and in an alloy it also counts how the atoms share the space.", "Our own script averages the atoms' charges, and gives any maximum of the density on a bond between two like atoms of a non-metal or metalloid to those atoms.", "The values leave out spin–orbit coupling.", "The remaining notes are on the crystal's structure and ground state.", "In our tests on thirteen oxides of pentavalent V, the gap in r²SCAN was from 13% narrower than the measured one to 30% wider, and more often wider.", "With spin–orbit coupling a gap in r²SCAN is usually too narrow, so it needn't be nearer the real one than the gap without."], "structure": {"cell": {"a": 5.637, "c": 20.158}, "sites": [["Sr", "3a", 0, 0, 0], ["Sr", "3a", 0, 0, 0.2007], ["Pb", "3a", 0, 0, 0.4032], ["V", "3a", 0, 0, 0.6061], ["V", "3a", 0, 0, 0.7954], ["O", "3a", 0, 0, 0.5219], ["O", "3a", 0, 0, 0.8792], ["O", "9b", 0.1656, 0.8344, 0.7668], ["O", "9b", 0.1681, 0.8319, 0.301]], "relaxed_in": "r²SCAN", "starting_structure": "a calculated one, made by putting other elements into a structure from the Materials Project or the Crystallography Open Database and relaxing it with the learned potential PET-OMat"}, "values": {"mean_charges_e": {"Sr": 1.68, "Pb": 1.49, "V": 2.23, "O": -1.16}, "mean_basin_volumes_Å3": {"Sr": 16.7, "Pb": 19.5, "V": 7.3, "O": 14.7}}, "ground_state": {"method": "r²SCAN", "program": "our DFT code", "energy_above_hull_meV_per_atom": 4, "magnetic_order": "none"}, "run_times": {"this_property": ["Our DFT code, r²SCAN single point with Bader charges (13 atoms, 245 k-points): 12 s on 4 vCPUs (AMD EPYC)."]}}